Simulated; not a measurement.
{"formula": "Y5Au4Zn", "space_group": "P4/mmm", "property": "Bader charges", "method": {"name": "r²SCAN, with Bader's analysis of the density", "program": "our DFT code", "known_error": "In our tests on over 100 crystals, our DFT code's and VASP's mean charges of an element differed by 0.01 e in the median, and by about 0.3 e at most, in perchlorates, where our DFT code's match a calculation with all the electrons."}, "notes": ["Sites are numbered by element in the order of the structure's list, and are given only where an element's atoms differ by 0.05 e or more.", "A Bader charge is not an oxidation state: in a salt it's usually smaller, and in an alloy it also counts how the atoms share the space.", "Our own script averages the atoms' charges, and gives any maximum of the density on a bond between two like atoms of a non-metal or metalloid to those atoms.", "Electrons between the atoms, as in an electride, count as an atom's unless the density has a maximum there.", "The values leave out spin–orbit coupling."], "structure": {"cell": {"a": 3.594, "c": 17.764}, "sites": [["Y", "1a", 0, 0, 0], ["Y", "2g", 0, 0, 0.2008], ["Y", "2g", 0, 0, 0.4011], ["Au", "2h", 0.5, 0.5, 0.1008], ["Au", "2h", 0.5, 0.5, 0.3036], ["Zn", "1d", 0.5, 0.5, 0.5]], "relaxed_in": "r²SCAN", "starting_structure": "a calculated one from the Alexandria database"}, "values": {"mean_charges_e": {"Y": 1.69, "Au": -1.76, "Zn": -1.37}, "charges_of_unlike_sites_e": {"Y1": 1.73, "Y2": 1.74, "Y3": 1.61}, "mean_basin_volumes_Å3": {"Y": 16.0, "Au": 30.7, "Zn": 26.7}}, "ground_state": {"method": "r²SCAN", "program": "our DFT code", "energy_above_hull_meV_per_atom": 30, "magnetic_order": "none"}, "run_times": {"this_property": ["Our DFT code, r²SCAN single point with Bader charges (10 atoms, 392 k-points): 29 s on 4 vCPUs (AMD EPYC)."]}}